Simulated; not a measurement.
{"formula": "C13H12N2O", "space_group": "P-1", "property": "relaxed structure and formation energy", "method": {"name": "r²SCAN+rVV10", "program": "dft", "known_error": "On molecular and organic crystals with hydrogen in our tests, none with a Hubbard U, it put 14 formation energies 0.1 eV per atom below their measured enthalpies, and made volumes 5% too small, on average. Its competing phases and elements may have used any of our builds. Put on one zero, their energies agreed within 0.13 meV per atom in nine of ten, but about one magnetic run in fifty ended in another state."}, "notes": ["The hull is built from a list of measured and predicted phases of these elements, in the same method. Most of those were relaxed by a learned potential and then loosely by DFT, which in a few left the potential's cell as it was.", "The formation energy leaves out zero-point energy, which matters with so much hydrogen, and in our tests those of compounds rich in N–H bonds lay 0.06 to 0.19 eV per atom below their measured enthalpies.", "The cohesive energy is relative to free atoms, and not to free molecules.", "An organic compound can lie far above the hull and still keep, since its bonds change only over high barriers.", "The groups are judged by their atoms' distances, and leave out bonds to metals.", "A label such as C1 counts that element's sites, in the structure's order.", "The formation energy is relative to graphite, H₂ molecules, O₂ molecules and N₂ molecules.", "Our list of phases has no other structure of this formula, so none was compared.", "In a crystal of molecules, the gap in r²SCAN+rVV10 was typically 35 to 45% narrower than by G₀W₀ in our tests."], "values": {"formation_energy_eV_per_atom": -0.106, "energy_above_hull_meV_per_atom": 161, "cohesive_energy_eV_per_atom": 5.13, "band_gap_eV": 3.43, "gap_is_direct": false, "least_direct_gap_eV": 3.44, "density_g_per_cm3": 1.43, "volume_Å3_per_atom": 8.83, "magnetic_order": "none", "covalent_groups_of_non_metals_per_formula_unit": {"C13H12N2O": 1}, "dimensions_of_bonding": 0, "is_polar": false, "nearest_neighbours_Å": {"H–N": 1.03, "C–H": 1.08, "C–O": 1.23, "C–N": 1.33, "C–C": 1.38}, "neighbours": {"C1, C4, C5, C6, C7, C9 and C11": "1 H at 1.08 to 1.09 Å and 2 C at 1.38 to 1.40 Å (C–C–C 118 to 122°)", "C2": "1 H at 1.09 Å, 1 N at 1.33 Å and 1 C at 1.39 Å (N–C–C 124°)", "C3": "2 N at 1.34 and 1.39 Å and 1 C at 1.40 Å", "C8": "3 H (2 at 1.09 and 1 at 1.10 Å) and 1 C at 1.50 Å", "C10 and C12": "3 C at 1.39 to 1.50 Å", "C13": "1 O at 1.23 Å, 1 N at 1.37 Å and 1 C at 1.49 Å", "H1, H2, H3, H5, H6, H7, H8, H9, H10, H11 and H12": "1 C at 1.08 to 1.10 Å", "H4": "1 N at 1.03 Å, facing 1 N at 2.04 Å (N–H···N 166°)", "O": "1 C at 1.23 Å", "N1": "2 C at 1.33 and 1.34 Å (118° apart)", "N2": "1 H at 1.03 Å and 2 C at 1.37 and 1.39 Å (C–N–C 127°)"}, "lowest_mixture_of_other_formulas": [{"formula": "C", "share_of_atoms": 0.429}, {"formula": "NH3·H2O", "space_group": "Pbca", "share_of_atoms": 0.25, "formation_energy_eV_per_atom": -0.675}, {"formula": "CH4", "space_group": "I-43m", "share_of_atoms": 0.179, "formation_energy_eV_per_atom": -0.258, "structure_is_from": "the Materials Project"}, {"formula": "NH3", "space_group": "P2_13", "share_of_atoms": 0.143, "formation_energy_eV_per_atom": -0.365, "structure_is_from": "the Materials Project"}], "energy_above_that_mixture_meV_per_atom": 161}, "structure": {"cell": {"a": 5.826, "b": 7.543, "c": 12.076, "alpha": 97.41, "beta": 93.25, "gamma": 109.04}, "sites": [["C", "2i", 0.0443, 0.0153, 0.2054], ["C", "2i", 0.1399, 0.8734, 0.1721], ["C", "2i", 0.1673, 0.2692, 0.9708], ["C", "2i", 0.1736, 0.9925, 0.852], ["C", "2i", 0.1754, 0.6136, 0.4053], ["C", "2i", 0.1811, 0.5255, 0.2977], ["C", "2i", 0.2841, 0.1371, 0.9408], ["C", "2i", 0.3792, 0.8072, 0.5917], ["C", "2i", 0.3796, 0.353, 0.6747], ["C", "2i", 0.3892, 0.7182, 0.4747], ["C", "2i", 0.3876, 0.2644, 0.568], ["C", "2i", 0.4052, 0.5402, 0.2573], ["C", "2i", 0.4227, 0.4284, 0.1493], ["H", "2i", 0.001, 0.5998, 0.4368], ["H", "2i", 0.0112, 0.4449, 0.2459], ["H", "2i", 0.1382, 0.1282, 0.2741], ["H", "2i", 0.1481, 0.5009, 0.074], ["H", "2i", 0.2079, 0.8348, 0.6003], ["H", "2i", 0.2071, 0.3401, 0.7078], ["H", "2i", 0.2187, 0.1794, 0.5165], ["H", "2i", 0.2573, 0.8856, 0.8293], ["H", "2i", 0.3074, 0.8711, 0.2152], ["H", "2i", 0.3933, 0.7142, 0.6525], ["H", "2i", 0.4538, 0.1493, 0.9873], ["H", "2i", 0.4712, 0.0585, 0.3843], ["O", "2i", 0.4172, 0.6444, 0.8588], ["N", "2i", 0.0371, 0.7325, 0.0868], ["N", "2i", 0.2444, 0.4083, 0.0653]], "relaxed_in": "r²SCAN+rVV10", "before_relaxation": {"source": "a measured one from the Crystallography Open Database", "space_group": "P-1", "cell": {"a": 5.908, "b": 7.714, "c": 12.261, "alpha": 97.41, "beta": 94.03, "gamma": 107.46}, "sites": [["C", "2i", 0.0333, 0.0046, 0.2043], ["C", "2i", 0.1289, 0.8657, 0.1725], ["C", "2i", 0.1686, 0.268, 0.9711], ["C", "2i", 0.1791, 0.9992, 0.8542], ["C", "2i", 0.1801, 0.6079, 0.4022], ["C", "2i", 0.1843, 0.5188, 0.2963], ["C", "2i", 0.2846, 0.1384, 0.9428], ["C", "2i", 0.3821, 0.8036, 0.5844], ["C", "2i", 0.3868, 0.3604, 0.679], ["C", "2i", 0.39, 0.7126, 0.4687], ["C", "2i", 0.3939, 0.2712, 0.5743], ["C", "2i", 0.4018, 0.5327, 0.2555], ["C", "2i", 0.4189, 0.4219, 0.1486], ["H", "2i", 0.0308, 0.597, 0.4296], ["H", "2i", 0.039, 0.4487, 0.2522], ["H", "2i", 0.1102, 0.1, 0.2643], ["H", "2i", 0.158, 0.48, 0.0739], ["H", "2i", 0.2274, 0.8247, 0.5893], ["H", "2i", 0.2374, 0.3489, 0.7065], ["H", "2i", 0.249, 0.1977, 0.5312], ["H", "2i", 0.2513, 0.907, 0.8336], ["H", "2i", 0.2719, 0.8666, 0.2135], ["H", "2i", 0.4035, 0.7236, 0.6375], ["H", "2i", 0.4313, 0.1452, 0.983], ["H", "2i", 0.4897, 0.0784, 0.3986], ["O", "2i", 0.4234, 0.6506, 0.8589], ["N", "2i", 0.0318, 0.7293, 0.0869], ["N", "2i", 0.2423, 0.404, 0.0655]]}}, "measured": ["Measured at 150 K: a = 5.908 Å, b = 7.714 Å, c = 12.261 Å, α = 97.41°, β = 94.03° and γ = 107.46° (Mocilac et al., CrystEngComm, 2010; COD 7212663). The relaxed volume is 5.8% smaller. In the measured cell, the relaxed fractional coordinates put every atom but H within 0.10 Å of its measured place, and every H within 0.25 Å. A measured place of H is often rough, above all where it was found with X-rays, which hardly see H and put it too near the atom that it is bonded to."], "notes_on_the_results": {"notes": ["DFT reaches this structure both by itself and after a learned potential has taken the relaxation's first steps. No distortion of lower symmetry was looked for, except any that an order of spins or orbitals brings, so the crystal may be unstable against one.", "Its volume ends 6% smaller than in the measured structure from which it began. The calculation leaves out thermal and zero-point expansion.", "The strongest bonds, judged by their lengths, form separate C₁₃H₁₂ON₂ groups, and the shortest contact between those is H–N at 2.04 Å. Between atoms other than H it is N–N at 3.05 Å.", "No moments survive from a start with parallel spins.", "The band gap is indirect, from the zone-boundary point k = (0.5, −0.5, 0.5) to a point near k = (0.43, 0.12, −0.32). The least direct gap lies at a point near k = (0.45, 0.18, −0.37). Here k is in the reciprocal axes of the conventional cell."]}, "run_times": {"relaxation_and_ground_state": ["The learned potential PET-MAD, first guess at the structure, which DFT may not use (56 atoms): 26 s on 4 vCPUs (Intel Xeon).", "r²SCAN+rVV10 single point, 2 runs (56 atoms, 24 k-points, spin-polarised): 12 to 16 s each on 16 vCPUs (AMD EPYC).", "r²SCAN+rVV10 relaxation, 5 runs (56 atoms): from 12 s (24 k-points, 2 steps) to 31 s (24 k-points, 13 steps) on 16 vCPUs (AMD EPYC), summing to 94 s.", "r²SCAN+rVV10 single point with band energies, 3 runs (56 atoms, 24 k-points): from 11 s (bands at 38 k-points) to 22 s (bands at 88 k-points) on 16 vCPUs (AMD EPYC), summing to 45 s.", "Together these used 46 vCPU-minutes."]}}